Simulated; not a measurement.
{"formula": "SrIn2Sn2", "space_group": "P-3m1", "property": "plasma frequency and Fermi velocity", "method": {"name": "r²SCAN", "program": "The DFT code and BoltzTraP2 26.3.1", "known_error": "In our tests on 28 metals, its plasma frequencies missed the measured ones by 13% in the median and were mostly too high, most of all in the magnets Fe and FeSn, at 1.7 and 2.6 times the measured."}, "notes": ["BoltzTraP2 interpolated the bands from 419 irreducible k-points. The sums over the Fermi surface are at 300 K, without spin–orbit coupling. The plasma frequency is Drude's, unscreened. All electrons are taken to have one mean free path λ, which isn't calculated. Correlations that make electrons heavier are left out.", "The remaining notes are on the crystal's structure and ground state.", "r²SCAN puts grey tin, the reference for Sn, about 0.1 eV per atom too far below white tin, the metal (against the real difference in Mehl et al., arXiv:2010.07168). So a metal's formation energy can be about 0.1 eV too high for each Sn atom, as our fit to measured intermetallics also finds, with a wide scatter. That changes its energy above the hull only where elemental Sn is a competing phase."], "values": {"plasma_frequency_eV": 2.26, "rms_fermi_velocity_1e5_m_per_s": 5.74, "resistivity_times_mean_free_path_1e-16_ohm_m2": 59.4, "lowest_plasma_frequency_eV": 1.71, "highest_plasma_frequency_eV": 2.48, "resistivity_times_mean_free_path_along_best_axis_1e-16_ohm_m2": 51.2, "resistivity_times_mean_free_path_along_worst_axis_1e-16_ohm_m2": 87.3}, "structure": {"cell": {"a": 4.792, "c": 7.962}, "sites": [["Sr", "1a", 0, 0, 0], ["In", "2d", "1/3", "2/3", 0.3634], ["Sn", "2d", "1/3", "2/3", 0.7491]], "relaxed_in": "r²SCAN", "starting_structure": "a calculated one from the Alexandria database"}, "ground_state": {"method": "r²SCAN", "program": "dft", "energy_above_hull_meV_per_atom": 8, "magnetic_order": "none"}, "notes_on_the_results": {"notes": ["The plasma frequency is 2.48 eV in the ab plane and 1.71 along c, with a root mean square of 2.26. On their own k-mesh, these sums have 0.19 states per eV and atom at the Fermi level.", "The resistivity times λ is 51.2 × 10⁻¹⁶ Ω m² in the ab plane and 87.3 along c, with a harmonic mean of 59.4."]}, "run_times": {"this_property": ["r²SCAN single point with band energies, 2 runs (5 atoms, 320 k-points): 11 s (bands at 69 k-points) and 20 s (bands at 173 k-points) on 4 vCPUs (AMD EPYC).", "r²SCAN single point with band energies, 3 runs (5 atoms, 320 k-points): from 11 s (bands at 419 k-points) to 16 s (bands at 320 k-points) on 16 vCPUs (AMD EPYC), summing to 41 s.", "BoltzTraP2, band interpolation and Boltzmann transport, 3 runs (5 atoms): from 5 s (3 bands, 69 irreducible k-points) to 7 s (3 bands, 419 irreducible k-points) on 4 vCPUs (AMD EPYC), summing to 17 s.", "Together these used 14 vCPU-minutes."]}}